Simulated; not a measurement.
{"formula": "LaSbF8", "space_group": "P2_1/m", "property": "Seebeck coefficient against doping and temperature", "of": {"carriers": "holes"}, "method": {"name": "Boltzmann equation at a constant relaxation time, on r²SCAN's bands with spin–orbit coupling", "program": "The DFT code and BoltzTraP2 26.3.1", "known_error": "In our only tests with gaps over 1 eV in r²SCAN, on three oxides and TiCoSb, whose gaps reach 2.2 eV, it fell short of all 14 measured coefficients, typically by a third."}, "notes": ["BoltzTraP2 interpolated the bands from 86 k-points that symmetry leaves distinct, and misses further points near the edges by about 1 meV.", "Each mass is that of one parabolic band with as many holes and the same conductivity or Seebeck coefficient.", "While one sign of carrier conducts, the coefficient depends on how the relaxation time changes with energy, and not on its length. The second set of values has scattering in proportion to the density of states, which in doped crystals missed measurements by more, nearly always falling short, and sometimes had the wrong sign.", "Doping only moves the Fermi level in the static crystal's bands, which is crude at 10²¹ per cm³. Phonon drag and polarons are left out, and whether the crystal can be so doped or so heated isn't calculated.", "The remaining notes are on the crystal's structure and ground state.", "The gap of a halide in r²SCAN is typically 25 to 35% too narrow, by our tests."], "caution": "Some of these results are doubtful; see the notes after them.", "structure": {"cell": {"a": 6.434, "b": 6.782, "c": 7.307, "beta": 105.86}, "sites": [["La", "2e", 0.0855, 0.25, 0.415], ["Sb", "2e", 0.6945, 0.25, 0.8082], ["F", "2e", 0.4591, 0.25, 0.9086], ["F", "2e", 0.5089, 0.25, 0.5567], ["F", "2e", 0.8826, 0.25, 0.0611], ["F", "2e", 0.9497, 0.25, 0.7239], ["F", "4f", 0.1967, 0.5255, 0.6045], ["F", "4f", 0.2839, 0.0296, 0.2035]], "relaxed_in": "r²SCAN", "starting_structure": "a guess, made by putting other elements into another crystal's structure, and relaxing or resizing it with learned potentials"}, "values": {"net_doping_per_cm3": [1e+18, 1e+19, 1e+20, 1e+21], "seebeck_coefficient_microvolt_per_K": {"300 K": [802, 604, 406, 205], "600 K": [833, 634, 436, 235], "900 K": [862, 663, 465, 266]}, "seebeck_coefficient_with_scattering_by_density_of_states_microvolt_per_K": {"300 K": [790, 592, 394, 200], "600 K": [839, 641, 442, 243], "900 K": [874, 678, 479, 281]}, "seebeck_coefficient_by_axis_microvolt_per_K": {"best conducting": {"300 K": [765, 567, 368, 164], "600 K": [862, 664, 465, 263], "900 K": [886, 688, 489, 289]}, "second": {"300 K": [857, 659, 460, 256], "600 K": [794, 596, 397, 194], "900 K": [818, 620, 421, 220]}, "third": {"300 K": [766, 568, 369, 168], "600 K": [812, 614, 415, 216], "900 K": [866, 668, 469, 274]}}, "conductivity_over_relaxation_time_1e18_per_ohm_m_s": {"300 K": [0.0011, 0.011, 0.11, 1.0], "600 K": [0.00066, 0.0066, 0.066, 0.62], "900 K": [0.00049, 0.0049, 0.049, 0.46]}, "conductivity_over_relaxation_time_by_axis_1e18_per_ohm_m_s": {"best conducting": {"300 K": [0.0019, 0.019, 0.18, 1.6], "600 K": [0.0011, 0.011, 0.11, 1.1], "900 K": [0.00093, 0.0093, 0.092, 0.9]}, "second": {"300 K": [0.0013, 0.013, 0.13, 1.4], "600 K": [0.00084, 0.0084, 0.083, 0.74], "900 K": [0.00051, 0.0051, 0.051, 0.46]}, "third": {"300 K": [7.8e-05, 0.00078, 0.0077, 0.066], "600 K": [3.7e-05, 0.00037, 0.0037, 0.033], "900 K": [2.6e-05, 0.00026, 0.0026, 0.025]}}, "fermi_level_below_the_valence_band_top_eV": {"300 K": [-0.2, -0.14, -0.08, -0.02], "600 K": [-0.44, -0.32, -0.2, -0.08], "900 K": [-0.69, -0.51, -0.33, -0.14]}, "conductivity_mass_in_electron_masses": {"300 K": [26, 26, 26, 28], "600 K": [43, 43, 43, 45], "900 K": [58, 58, 58, 61]}, "seebeck_mass_in_electron_masses": {"300 K": [11, 11, 11, 10], "600 K": [6.9, 6.9, 6.9, 6.4], "900 K": [5.8, 5.8, 5.8, 5.5]}, "highest_power_factor_over_relaxation_time_1e10_W_per_m_K2_s": {"300 K": 4.2, "600 K": 3.4, "900 K": 3.3}, "doping_at_that_power_factor_per_cm3": {"300 K": 1e+21, "600 K": 1e+21, "900 K": 1e+21}, "seebeck_coefficient_at_that_power_factor_microvolt_per_K": {"300 K": 205, "600 K": 235, "900 K": 266}, "gap_of_these_bands_eV": 5.07}, "ground_state": {"method": "r²SCAN", "program": "dft", "energy_above_hull_meV_per_atom": 0, "magnetic_order": "none"}, "notes_on_the_results": {"notes": ["The holes are so heavy that they may hop rather than move in bands, which the calculation assumes.", "The bands have a gap of 5.07 eV, against a gap of 5.07 eV without spin–orbit coupling. r²SCAN puts empty f bands too low and filled ones too high, so these results would be unreliable if the narrow f bands of La lay near a band edge, which this calculation doesn't tell.", "Within 0.3 eV of their top, the valence bands have maxima at Γ (one valley), at the zone-boundary point k = (0, 0.5, 0) (one valley, 0.03 eV lower), at the zone-boundary point k = (0.5, 0, 0) (one valley, 0.18 eV lower), at the zone-boundary point k = (0.5, 0, −0.5) (one valley, 0.25 eV lower) and further off at other points. Here k is in the reciprocal axes of the conventional cell. Valleys with a barrier of under 15 meV between them count as one.", "The values without an axis are for grains of all orientations side by side. In so low a symmetry the axes are the conductivity's principal ones, which are found anew at each doping and temperature. It can conduct under 5% as well along the third as it does at best, so the coefficient there is of little use.", "The highest power factor is sought among the dopings of 10¹⁷ to 10²¹ per cm³ that give the coefficient the carriers' own sign, and leave the Fermi level within 0.5 eV of the gap. At 300, 600 and 900 K it is still rising at one of those limits."]}, "run_times": {"this_property": ["r²SCAN+SOC single point with band energies, 2 runs (20 atoms, 36 k-points): 23 s (bands at 40 k-points) and 73 s (bands at 78 k-points) on 16 vCPUs (Intel Xeon).", "BoltzTraP2, band interpolation and Boltzmann transport (20 atoms, 14 bands, 86 irreducible k-points): 4 s on 4 vCPUs (Intel Xeon).", "BoltzTraP2, band interpolation and search for valleys (20 atoms, 14 bands, 86 irreducible k-points): 2 s on 4 vCPUs (Intel Xeon).", "Together these used 26 vCPU-minutes."]}}